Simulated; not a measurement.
{"formula": "Ba2MgIn3Sn4", "space_group": "P-4m2", "property": "orbital make-up of the electronic states", "method": {"name": "r²SCAN, with Löwdin's projections of the states", "program": "our DFT code", "known_error": "In our tests on 61 crystals, our DFT code and VASP agreed within 0.05 eV on a centre and 1 point on a share nine times in ten, but another choice of orbitals often changes a share by 10 to 60% of itself, and typically moves a centre by 0.1 eV, or by 0.3 for an early metal's d and 0.7 for a metal's p."}, "notes": ["Our DFT code projects the states on free atoms' orbitals, made orthogonal by Löwdin's method, and our own script averages over energy, so counts and shares are approximate.", "A shell's centre is the mean energy of the middle 80% of its filled states, over all its element's atoms, and its marks are the means around their 10% and 90% points. Its count includes its share of the bonds, so a formally empty shell has one too.", "Energies are from the Fermi level, and states are counted down to −17 eV. A shell may have gaps between its marks, so its centre is a mean and needn't be a level. Weight in a distant band can pull a mark far out, and the centre too.", "Densities of states are of both spins, and are converged to about 5%, except beside narrow peaks and in dips. Those at the Fermi level are averaged over about 0.1 eV, so beside a steep edge they take in its tail.", "The rest of the states lies in shells that aren't named, such as most elements' outer s, or in no orbital, as between the atoms. Most metals' empty p shells aren't projected on, so their neighbours' counts and shares take in part of that weight.", "The empty d shell of Ba is projected on for the shares, and not for the counts.", "The d shell of Ba is wide enough to take in part of the neighbours' states, so its weight at the Fermi level can be too high.", "These states are calculated without spin–orbit coupling, which would split Ba 5p, In 5p and Sn 5p.", "The remaining notes are on the crystal's structure and ground state.", "r²SCAN puts grey tin, the reference for Sn, about 0.1 eV per atom too far below white tin, the metal (against the real difference in Mehl et al., arXiv:2010.07168). So a metal's formation energy can be about 0.1 eV too high for each Sn atom, as our fit to measured intermetallics also finds, with a wide scatter. That changes its energy above the hull only where elemental Sn is a competing phase."], "structure": {"cell": {"a": 5.257, "c": 11.284}, "sites": [["Ba", "2g", 0, 0.5, 0.2542], ["Mg", "1a", 0, 0, 0], ["In", "1b", 0.5, 0.5, 0], ["In", "2g", 0, 0.5, 0.6229], ["Sn", "1c", 0.5, 0.5, 0.5], ["Sn", "1d", 0, 0, 0.5], ["Sn", "2g", 0, 0.5, 0.8751]], "relaxed_in": "r²SCAN", "starting_structure": "a calculated one from the Alexandria database"}, "values": {"filled_shells": {"Ba 5p": {"electrons_per_atom": 6.0, "centre_eV": -14.71, "lower_mark_eV": -14.8, "upper_mark_eV": -14.6}, "In 5s": {"electrons_per_atom": 1.2, "centre_eV": -6.08, "lower_mark_eV": -9.3, "upper_mark_eV": -2.0}, "In 5p": {"electrons_per_atom": 2.2, "centre_eV": -3.7, "lower_mark_eV": -8.5, "upper_mark_eV": -1.0}, "Sn 5s": {"electrons_per_atom": 1.5, "centre_eV": -7.42, "lower_mark_eV": -9.4, "upper_mark_eV": -2.8}, "Sn 5p": {"electrons_per_atom": 3.1, "centre_eV": -2.69, "lower_mark_eV": -6.4, "upper_mark_eV": -0.8}}, "states_at_the_fermi_level_per_eV_per_atom": 0.28, "mean_states_per_eV_per_atom_in_ranges_from_the_fermi_level": {"−1.5 to 0 eV": 0.36, "−0.3 to 0 eV": 0.27, "0 to 0.3 eV": 0.31, "0 to 1.5 eV": 0.51}, "shares_at_the_fermi_level_percent": {"Sn 5p": 37, "In 5p": 20, "Ba 5d": 15, "In 5s": 11, "Sn 5s": 7, "the rest": 10}, "states_at_the_fermi_level_per_eV_per_atom_of_its_element": {"Ba 5d": 0.21, "In 5s": 0.1, "In 5p": 0.19, "Sn 5s": 0.052, "Sn 5p": 0.26}}, "ground_state": {"method": "r²SCAN", "program": "our DFT code", "energy_above_hull_meV_per_atom": 33, "magnetic_order": "none"}, "notes_on_the_results": {"notes": ["Within 1.5 eV of the Fermi level the density of states, per eV and atom and averaged over about 0.1 eV, is highest (0.73) at the upper end of that range. Within 1.5 eV of the Fermi level it is lowest (0.25) at −0.50 eV."]}, "run_times": {"this_property": ["Our DFT code, r²SCAN single point with density of states, 2 runs (10 atoms, 196 k-points, 1,014-point k-mesh for the density of states): 38 to 42 s each on 16 vCPUs (AMD EPYC).", "Of these, the runs added for the analysis of the shells (methods run: r²SCAN) used 10 vCPU-minutes.", "Of these, the runs added for the analysis of the Fermi level (methods run: r²SCAN) used 11 vCPU-minutes.", "A calculation may also rest on runs that weren't added for it."]}}